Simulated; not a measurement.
{"formula": "Ba4ZrTi3O12", "space_group": "I4mm", "property": "core-level binding energy in X-ray photoemission", "of": {"line": "O 1s"}, "method": {"name": "HSE06 without the valence electrons' spin–orbit coupling, with a core electron taken out of one atom in a supercell of 80 atoms, and the valence electrons relaxed (ΔSCF)", "program": "dft", "known_error": "In our tests without moments, this calculation in HSE06 missed 25 measured lines of B to Ti by 0.45 eV on average, mostly on the low side."}, "notes": ["The hole leaves the supercell charged. The DFT code adds 0.39 eV for its periodic images, with the electrons' permittivity of 5.0 to 5.4 that it gives in r²SCAN.", "Counted from the valence band's top, an energy tells as much of that top as of the atom's charge, and a spectrum that is counted from the Fermi level would lie higher.", "The sites of O are numbered as the structure lists them, and a value without a site is the mean over its atoms.", "The energies are the calculation's own, with no measured line to set their scale. In the supercell, the DFT code's search for a lower state of the electrons was off. Satellites, vibrations and surfaces are left out.", "The remaining notes are on the crystal's structure and ground state.", "The gap in r²SCAN is typically 20 to 30% too narrow, by our tests."], "values": {"binding_energy_from_the_valence_band_top_eV": 526.3, "binding_energy_from_the_valence_band_top_by_site_eV": {"O1": 526.34, "O2": 526.39, "O3": 526.45, "O4": 526.08, "O5": 526.42}, "counted_from": "the valence band's top"}, "structure": {"cell": {"a": 8.073, "c": 8.209}, "sites": [["Ba", "8c", 0.2493, 0.2493, 0], ["Zr", "2a", 0, 0, 0.2525], ["Ti", "2a", 0, 0, 0.7505], ["Ti", "4b", 0, 0.5, 0.2376], ["O", "2a", 0, 0, -0.0004], ["O", "2a", 0, 0, 0.5147], ["O", "4b", 0, 0.5, 0.0163], ["O", "8d", 0.2496, 0, 0.7561], ["O", "8d", 0.2585, 0, 0.2594]], "relaxed_in": "r²SCAN", "starting_structure": "an ordered model of a disordered alloy, made by putting other elements into a structure from the Materials Project or the Crystallography Open Database and relaxing it with the learned potential PET-OMat"}, "ground_state": {"method": "r²SCAN", "program": "dft", "energy_above_hull_meV_per_atom": 7, "magnetic_order": "none"}, "notes_on_the_results": {"notes": ["The same calculation in plain r²SCAN gives a mean of 527.66 eV. Part of that difference is the core's own, and alike in all of the element's crystals."]}, "run_times": {"this_property": ["HSE06 single point (20 atoms, 16 k-points): 23 s on 16 vCPUs (AMD EPYC).", "r²SCAN DFPT permittivity and Born charges with their ground state (20 atoms, 4×4×4 k-mesh, further k-points of its own for the field's response): 17 s on 16 vCPUs (AMD EPYC).", "pydefect, image-charge correction: 1 s on 4 vCPUs (Intel Xeon).", "HSE06 ΔSCF core-level binding energy from a ground state and a spin-polarised core-hole run, 5 runs (80 atoms, 4 k-points): 12 to 26 min each on 32 vCPUs (AMD EPYC), summing to 96 min.", "r²SCAN single point (20 atoms, 16 k-points): 12 s on 4 vCPUs (AMD EPYC).", "r²SCAN ΔSCF core-level binding energy from a ground state and a spin-polarised core-hole run, 5 runs (80 atoms, 4 k-points): 57 to 76 s each on 16 vCPUs (AMD EPYC), summing to 5.3 min.", "Together these used 53 vCPU-hours."]}}